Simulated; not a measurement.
{"formula": "Zr2Pt2GaSb", "space_group": "I-42d", "property": "Bader charges", "method": {"name": "r²SCAN, with Bader's analysis of the density", "program": "our DFT code", "known_error": "In our tests on over 100 crystals, our DFT code's and VASP's mean charges of an element differed by 0.01 e in the median, and by about 0.3 e at most, in perchlorates, where our DFT code's match a calculation with all the electrons."}, "notes": ["A Bader charge is not an oxidation state: in a salt it's usually smaller, and in an alloy it also counts how the atoms share the space.", "Our own script averages the atoms' charges, and gives any maximum of the density on a bond between two like atoms of a non-metal or metalloid to those atoms.", "The values leave out spin–orbit coupling.", "The remaining notes are on the crystal's structure and ground state.", "In an intermetallic compound, boride, carbide or silicide of a transition metal, the gap in r²SCAN can be too wide as well as too narrow.", "With spin–orbit coupling a gap in r²SCAN is usually too narrow, so it needn't be nearer the real one than the gap without."], "values": {"mean_charges_e": {"Zr": 1.78, "Pt": -1.8, "Ga": 0.17, "Sb": -0.11}, "mean_basin_volumes_Å3": {"Zr": 14.5, "Pt": 26.3, "Ga": 17.7, "Sb": 24.9}}, "structure": {"cell": {"a": 6.292, "c": 12.567}, "sites": [["Zr", "8c", 0, 0, 0.2446], ["Pt", "8d", 0.2443, 0.25, 0.125], ["Ga", "4a", 0, 0, 0], ["Sb", "4b", 0, 0, 0.5]], "relaxed_in": "r²SCAN", "starting_structure": "a calculated one from the Open Quantum Materials Database"}, "ground_state": {"method": "r²SCAN", "program": "our DFT code", "energy_above_hull_meV_per_atom": 0, "magnetic_order": "none"}, "run_times": {"this_property": ["Our DFT code, r²SCAN single point with Bader charges (12 atoms, 147 k-points): 30 s on 4 vCPUs (AMD EPYC)."]}}